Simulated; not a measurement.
{"formula": "V2S3", "space_group": "P2_1/m", "property": "refractive index and optical absorption", "method": {"name": "r²SCAN by independent particles, moved to HSE06's gap, without excitons, local fields, phonons or spin–orbit coupling", "program": "dft", "known_error": "We have no test on magnets, and in our tests on 54 other crystals with direct gaps over 1.2 eV, it missed the refractive index measured below the gap by 3% on average."}, "notes": ["HSE06 can open a false gap in a magnetic chalcogenide, pnictide or intermetallic compound of V, Cr, Fe, Co or Ni that is really a metal, or make a real gap far too wide: in one of our tests three times the measured one.", "The onsets share the error of HSE06's gap. In our tests on 44 magnetic insulators of 3d metals, HSE06 missed the measured gap, mostly an edge of absorption, by 0.7 eV on average, and was usually too wide.", "The remaining notes are on the crystal's structure and ground state.", "r²SCAN can choose the wrong magnetic order, or give one to a crystal that really has none."], "caution": "Some of these results are doubtful; see the notes after them.", "structure": {"cell": {"a": 5.979, "b": 3.475, "c": 8.516, "beta": 102.98}, "sites": [["V", "2e", 0.115, 0.25, 0.1429], ["V", "2e", 0.2905, 0.25, 0.5097], ["S", "2e", 0.5176, 0.25, 0.3217], ["S", "2e", 0.7473, 0.25, -0.0015], ["S", "2e", 0.961, 0.25, 0.6541]], "relaxed_in": "r²SCAN", "starting_structure": "a calculated one, made by putting other elements into a structure from the Materials Project or the Crystallography Open Database and relaxing it with the learned potential PET-OMat"}, "values": {"refractive_index_at_long_wavelengths": 3.44, "electronic_permittivity": 11.8, "refractive_index_at_589_nm": 3.92, "refractive_index_at_589_nm_by_polarisation": {"along b": 3.3, "at 24° from a": 3.63, "at 37° from c": 4.7}, "birefringence_at_long_wavelengths": 0.219, "birefringence_at_589_nm": 1.394, "abbe_number": null, "onset_of_direct_absorption_at_1_per_μm_eV": 1.29, "onset_above_band_gap_eV": 0.19, "onset_of_direct_absorption_at_10_per_μm_eV": 1.62, "direct_absorption_at_589_nm_per_μm": 23, "efficiency_of_an_ideal_solar_cell_0.5_μm_thick_by_direct_absorption_percent": 26.6}, "ground_state": {"method": "r²SCAN", "program": "dft", "energy_above_hull_meV_per_atom": 18, "magnetic_order": "antiferromagnetic"}, "notes_on_the_results": {"notes": ["Every transition is moved up by 1.02 eV, which makes the least direct gap 1.24 eV, as in HSE06. The band gap in HSE06 is 1.09 eV, and without phonons nothing is absorbed between the two.", "The transition across r²SCAN's least direct gap is weak: its Kane energy 2|p|²/m is 0.04 eV, as a mean over polarisations. The first transition at that point whose mean Kane energy is 1 eV or more lies 2.34 eV higher.", "Some polarisation reaches 1 per μm at 1.24 eV, and at 1.38 eV all of them do, a spread of 0.13 eV. The first polarisation lies along b and the last at 45° from a, 90° apart.", "Up to 8 eV, the mean ε₂, smoothed, has peaks of 14 at 2.6 eV and 11 at 4.7 eV.", "Light of 589 nm lies above the direct gap, so the index there is the real part of a complex one, which we haven't tested and which can change fast with the wavelength. The mean index doesn't rise from 656 nm to 486, where it is 4.02 and 3.83, so it has no Abbe number.", "Sunlight (AM1.5G) offers 44.4 mA/cm² above the band gap of 1.09 eV, of which a film 500 nm thick on a mirror, with no reflection at its front, absorbs 36.3 by direct transitions. With only the radiative loss of a perfect absorber with that gap, a film's efficiency would be 26.6%. That is as uncertain as the absorption near the edge.", "The shift exceeds the gap that it corrects, so the strength of the absorption near the edge is uncertain. Where that absorption is strong, the index is uncertain too, even at long wavelengths. In a magnet one shift for all transitions is crude, and those within an ion's own shell, which colour many such crystals, are missing.", "The remaining notes are on the crystal's structure and ground state.", "Calculated moments can open a gap as narrow as this crystal's in one that is really a metal, as r²SCAN's do in TaSe₂, though a real gap may also be wider."]}, "run_times": {"this_property": ["HSE06 single point with band energies (20 atoms, 30 k-points, bands at 7 k-points, spin-polarised): 70 s on 16 vCPUs (AMD EPYC).", "PBEsol+U single point, 6 runs (20 atoms, 15 k-points, spin-polarised): 11 to 30 s each on 4 vCPUs (AMD EPYC), summing to 1.9 min.", "PBEsol+U search for the lowest filling of the orbitals (20 atoms, 15 k-points, spin-polarised, light settings): 4.0 min on 4 vCPUs (AMD EPYC).", "HSE06 single point with band energies (20 atoms, 30 k-points, bands at 7 k-points, spin-polarised): 10 min on 16 vCPUs (AMD EPYC).", "r²SCAN single point with independent-particle optics, 2 runs (20 atoms, 300 k-points, spin-polarised): 49 s (1 k-point for the optics, 64 empty bands) and 32 min (110 empty bands) on 16 vCPUs (AMD EPYC).", "Together these used 12 vCPU-hours."]}}